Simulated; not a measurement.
{"film": "HfN", "face": "HfN(100)", "precursor": "Hf(N(CH3)2)3Cp", "co_reactants": ["H2", "NH3"], "abbreviations": {"CpH": "cyclopentadiene, C5H6", "Cp": "cyclopentadienyl, C5H5"}, "about": "A calculated cycle of thermal atomic layer deposition (ALD), in growth on one face of the film itself, so it says nothing of nucleation on another material. Its values are calculated, and use a measurement only where they say so. The precursor and the process may never have been tried, and volatility wasn't calculated. * marks an adsorbed species, (g) a gas and (s) a solid. Formulas show which atoms are joined, and no multiple bonds.", "caveat": "In rev-vdW-DF2's tests of this slab with Cl, CO and an adatom, a finer k-mesh than the energies' moved an energy of adsorption by up to 0.02 eV (1.1%), a wider cell (where the site was the same) by 0.01 eV (0.6%), and more held layers by 0.07 eV (3.0%), where the percentages are of those energies' mean size. Its low work function can bring the program's warning of density in the vacuum, but 7.5 Å more vacuum moved the energies of NH₃, NH₂ and Br by at most 0.001 eV (0.1% of their binding). Vibrations are taken on a rigid slab, so by the reduced mass the stretch of a bond to one of its N, other than H's, can be a quarter or more too low.", "series": ["Thermal ALD on HfN(100) with H2 and then NH3, in which the metal's precursor changes", "Thermal ALD on HfN(100) from Hf(N(CH3)2)3Cp, in which the co-reactant changes", "Thermal ALD from Hf(N(CH3)2)3Cp and H2 and then NH3, in which the film or its face changes"], "conditions": "Hf(N(CH3)2)3Cp at 10 Pa for 2 s, then H2 at 100 Pa for 10 s, then NH3 at 100 Pa for 10 s, each followed by 5 s in vacuum.", "method": {"slab": "The slab was cut from the crystal at rev-vdW-DF2's lattice (a = 4.529 Å), and is 6.9 Å thick, with its lowest 50% of atoms held and Hf and N outermost. In rev-vdW-DF2 it had the lowest surface energy of 6 endings with the film's own formula, of 6 low-index faces that aren't polar, each in its smallest cell.", "dft": "Plane-wave PAW DFT in our DFT code. Each adsorbed fragment and each step was calculated alone on a slab about 11 to 14 Å wide. Learned potentials proposed poses and paths, and rev-vdW-DF2 gave the structures and the adsorbates' harmonic vibrations. r²SCAN+rVV10, optB88-vdW and RPBE are single points on those. optB88-vdW is close kin to rev-vdW-DF2, so their agreement shows little. RPBE has no dispersion, and can leave a molecule unbound on those structures, which acts as a false barrier to its landing, so its kinetics means little for bulky precursors.", "network": "The steps were listed by rule: the loss of each ligand, the scissions of small fragments, chosen transfers of H and of ligands, and the ways to volatile products. A step outside that list may be faster. A metal complex or silane that any of our cycles doses is taken only in the pose in which it lands, even where a step makes it on the face. Some have a form that is lower by 0.2 to about 2 eV, so such a step can be far too slow. A larger ligand breaks down only by the one or two routes that a rough search with the learned potential PET-MAD found easiest, and takes H in one order. That choice matters: for one Ru precursor, adding other cycles' carbon fragments cut the growth 7 to 600 times, and the precursor's own deposition thousands of times. On a nitride the metal can also take one NH3, or a fragment of it, which may have fewer H as ligands leave. It keeps that while its other ligands leave in one assumed order. The metal and its N then join a nitride as at a kink, bare or with one adsorbed O, or in the further run with one halogen, and nitrides can grow in every run. No N bridges two adsorbed metal atoms, and the slab's own N can be bonded to, but leaves only by way of the solid. An amine or a hydrazine gives the metal N only by breaking on the face. For crowding, species with only N, H and the metal count as a co-reactant's, whichever reactant brought their N.", "rates": "Harmonic transition-state theory, on the adsorbates' own modes less a saddle's lowest, with those under 50 cm⁻¹ raised to that, and ideal gases with their full entropy. There's no tunnelling, and equivalent paths count once. Diffusion and a molecule's landing in its adsorbed state are assumed to have no barrier. An atom joins or leaves a solid, with no barrier, as a bare adatom. On a flat face a lone one usually lies well above the solid, so the last ligand may leave more easily at a real step or island. A metal atom can also do so with one of the face's O, as at a kink, and in a further run with one halogen. Either can give etching, which may or may not be real. Where DFT's layers of a compound film's own elements, or of Al or Zn, gather into islands, atoms also pass straight between those and the solids, which can speed etching as well as growth, though a step's values are a lone adatom's. Other atoms first have to leave theirs.", "simulation": "Our own mean-field rate equations, with 15 sites a nm² and nothing fitted to measurements, ran from the clean face for up to 100 cycles. Residues can go on building up for thousands, so even a growth that isn't marked as still changing may later fall, or stop. By-products never return, one with a metal, Si or B but no C or H leaves no faster than its vapour pressure in that functional allows (where it isn't also a reactant, and the calculated solids and 100 Pa of O2 can make it up; RPBE's is often many powers of ten above the others', and can give false etching), and the face keeps its structure. In a cycle, residues stay on top and block the face, and a solid that their chemical potentials favour is only noted. The precursor was also run by itself, on the steps that all its cycles on this face share, and once more with its metal's carbides, nitrides, oxides and phosphides free to grow and one atomic layer of the film within reach. Any carbon of its own can also become graphite, with no barrier, in a third such run, and in no other. In those three its own O, and its N except on a nitride, are crowded as its other fragments are. No other solid has a surface of its own, so the model can miss the growth of an oxide that ends a real window. The cycles ended sooner only where they repeated exactly, or were very slow to integrate. Any others are marked as still changing if their deposit varied by over 5% plus 0.005 atoms a nm² in the last 30, unless they swing. A swing's mean can depend on the time steps. The metal and each calculated compound of the film's two elements can grow, with no barrier to nucleation or to mixing, though a bare metal atom reaches a compound only through its pure solid, and one atomic layer of the earlier film can react in each cycle, or in the whole of a reactant's run by itself. Many windows rest on that depth. Bare foreign adatoms that are under 1e-20 a site name no solid, unless the face also holds islands of them, or bare carbon chains.", "crowding": "A fragment's binding weakens as in DFT's layers of it, or of one with the same two or more atoms other than H, and steeply beyond the densest, which a small cell can make too sharp for a large ligand. Any other, and NH3, is raised by the layer's spreading pressure times its van der Waals footprint, and if it's volatile by at most its binding. Any attraction in DFT's layers is left out, unless single atoms gather into islands. A gas with a calculated vapour pressure counts as volatile above 1e-4 Pa, a sharp switch that can itself start or stop the growth. Only this cycle's own layers lend their curves, so another cycle on this face may crowd the same fragment differently. A molecule that may lie on top of the layer takes almost no room, so one that evaporates slowly can pile up past a layer. A metal complex's saddle is raised as its reactants are, and any other by the mean of its two sides. There are no hydrogen bonds between unlike species, so NH3 and H2O are hindered too much. In 5678 of our rev-vdW-DF2 calculations of a fragment or a saddle in a layer of another, made after this rule was chosen, the mean rise was 0.52 eV, and 0.80 eV by this rule, whose mean error was 0.50 eV (77% of the rises' mean size). 40% of those layers were of O, CO, Cl or F, and 75% on pure metals. A full layer can jam, since a step's products need their whole size in it, which can give a false lack of growth. Growth can be very sensitive to those sizes: making one residue 7% smaller cut one cycle's a hundredfold, and giving fragments that differ only in H their own sizes, in place of one, moved some onsets by over 200 K, in several functionals alike. The model also assumes that H crowds only H, that bare metal atoms crowd only each other, that a co-reactant's own O, N, halogen, Si, B, Al or Zn species crowd only each other (but for O beside a halide or oxide precursor), and that all the rest crowd each other. In DFT's layers those groups do crowd each other. The assumption stands in for a real layer's defects and for reactions on top of it, so the groups' amounts can add up to more than a real face holds. One further run has a single group. Where a layer was calculated in two cells, and its lone fragment binds more strongly in the wider one than in the narrower, that gain is left out, as is any smaller repulsion."}, "checks_against_measurements": ["This model missed our pass mark against published processes (70% of each outcome right, and temperatures within 50 K, better than guessing their median and 75% in order). So did an earlier version, whose cases guided its changes. It ran at its own doses, on flat faces, and is fitted to no case, but wasn't built blind to any. Growth counted, self-limited or not, at any temperature that the paper tried, unless one foreign solid stayed favoured. The figures are rev-vdW-DF2's. Its new cases are too few for a pass. Of 6 processes that grew the metal, it grew it in 3, but all of those are just old cases with one more dose. In 6 that grew an oxide or a nitride, it grew no metal, but nothing else either. For 7 precursors, its temperatures of decomposition were a mean 219 K from the published ones (42% of the absolute temperature; +162 K with its sign), or 120 K (23%; +40 K) if their carbon can become graphite, against 85 K for guessing their median. Many of the published ones are only upper bounds, and one is disputed. On the old cases, which are no test of the changes, it grew the metal in 19 of the 24 that did (RPBE in 4, and rev-vdW-DF2 in 2 if every adsorbate crowds every other), and wrongly in 3 of the 11 that didn't. It was off by 78 K (16%; +58 K) in 18 lowest reported temperatures of growth, against 47 K for guessing, and by 267 K (50%; +255 K) in 8 of decomposition, or 126 K (24%; +37 K) with graphite, against 86 K. Temperatures outside 50 to 650 °C count as those ends, and without graphite 9 of the 15 precursors didn't decompose below 650 °C. Most of the processes that grew the metal burn the ligands of Ru, Rh or Ir, and none confirms the model's growth from a chloride, or of a silicide or an aluminide.", "The model also missed our pass mark on published processes for Co, Cu, Ni, Pt, W and four nitrides, with no silicide or aluminide among them. They were listed beforehand, but the model was then changed after runs on closely related cycles, and a few weren't calculated. In rev-vdW-DF2 it grew the metal in 13 of 15 that did (7 if every adsorbate crowds every other, and 4 in RPBE), though two of those were only a Cu precursor's own decomposition. The count stayed at 13 until more of nitrogen's steps were added, which made it 14, but that came after these results had been seen, so the gain is no test. It grew the metal in just 2 of 12 more that had been set aside as poorer tests. It grew a conducting nitride in 2 of 10 that did, and only from 450 °C. Of 28 that gave an oxide, another nitride or nothing, it wrongly grew the conductor in 11 (4 with that crowding), and nothing in 14. With O₂ or O₃ as the only co-reactant, all 12 processes of Co, Cu, Ni and W really gave oxides, but it gave the metal in 7. It was off by a mean 122 K (23% of the absolute temperature; +89 K with its sign) in 11 lowest reported temperatures of growth, most of all on the nitrides, against 79 K for guessing their median. In 11 temperatures of decomposition, many only bounds and none on Cu or Ni, it was off by 264 K (51%; +264 K), or 135 K (26%; +84 K) with graphite, against 66 K. Those figures count as 650 °C the 2 that didn't grow below that, and the 7 that didn't decompose (1 with graphite).", "Against the tabulated enthalpies of 26 whole reactions of 12 precursors (halides, carbonyls and RuO₄), for each molecule of precursor, the mean absolute error was 1.57 eV (47% of the mean size) in rev-vdW-DF2, 1.59 (47%) in r²SCAN+rVV10, 1.94 (57%) in optB88-vdW and 1.76 (52%) in RPBE. Every one was too far uphill in every method, so the methods' spread doesn't show this error. VASP repeated three of them in all but RPBE, and was a further 0.05 to 0.36 eV uphill (2% to 13% of the error). In rev-vdW-DF2, 93 differences between them of over 0.3 eV (5.1 on average) were 15% off, and 95% had the right sign. So rev-vdW-DF2 missed our pass mark (0.5 eV and 15%). For 3 that burn two precursors' ligands, the mean absolute error was 5.53 eV (8.9% of the mean size) in rev-vdW-DF2, 4.46 (7.1%) in r²SCAN+rVV10, 5.67 (9.1%) in optB88-vdW and 4.88 (7.8%) in RPBE. So rev-vdW-DF2 missed our pass mark (the same).", "Against 15 barriers of small molecules on Ru, Rh, Ir and NiAl, derived from measurements (three are those of functionals that match molecular beams, one of them RPBE), the mean absolute error was 0.41 eV (46% of the mean size) in rev-vdW-DF2, 0.50 (55%) in r²SCAN+rVV10, 0.35 (39%) in optB88-vdW and 0.16 (18%) in RPBE. On average rev-vdW-DF2 put the 7 from the gas 0.56 eV (77%) too low, the 5 splittings on the surface 0.29 eV (31%) too low and the 3 recombinations 0.28 eV (22%) too high. In rev-vdW-DF2, 29 differences between them of over 0.2 eV (0.87 on average) were 58% off, and 86% had the right sign. So rev-vdW-DF2 missed our pass mark (0.2 eV and 25%, with differences under 50% off and 85% right in sign). RPBE met it. Trends between faces are barely tested. No measured case had a halogen, a precursor or a large ligand, or was on Mo or a silicide.", "Against 9 binding energies of H, O and small molecules on Ru, Rh and Ir, derived from measurements, the mean absolute error was 0.33 eV (29% of the mean size) in rev-vdW-DF2, 0.49 (43%) in r²SCAN+rVV10, 0.33 (29%) in optB88-vdW and 0.29 (25%) in RPBE. In rev-vdW-DF2, all of them were too strong. RPBE's error is mostly that of NH₃ and two alkanes, which it binds too weakly or not at all. In rev-vdW-DF2, 7 differences between them of over 0.2 eV (0.61 on average) were 25% off, and 100% had the right sign. So rev-vdW-DF2 missed our pass mark (0.2 eV and 25%, with differences under 50% off and 85% right in sign). Trends between faces are barely tested. No measured case had a halogen, a precursor or a large ligand, or was on Mo or a compound."], "this_network": {"fragments": 101, "steps": {"with a saddle": 178, "with no saddle on their lowest proposed path": 4, "with an estimated top": 17}, "layers": 15}, "how_steps_are_given": "Each functional's list is the reaction energy and the barrier (electronic, in eV), and log10 of the rate constant per second at 200, 300 and 400 °C. All are for the bare face, and count from reactants that lie apart, so crowding changes them. A rate is the constant times each reactant's coverage, and a landing's is for one site at its dose's pressure. The bonds and the prefactor are rev-vdW-DF2's, and the prefactor goes with the electronic barrier at 300 °C. The lists of fastest steps rank only scissions, chosen transfers and desorption, and not additions or most other reverse steps, which may be faster.", "cycle": {"simulation": "rev-vdW-DF2's at 450 °C", "outcome": "self-limited growth, off the film's composition", "its last cycle's balance for each Hf atom, to two figures, without traces but with side reactions, which an endless supply of gas can make huge": "Hf(N(CH3)2)3Cp(g) + 2000 NH3(g) → 0.33 Hf3N4(s) + 0.85 CpH(g) + 0.054 CH3CHCH2(g) + 0.16 CH3NCH2(g) + 1.2 C2H4(g) + 0.3 C2H2(g) + 2.9 HCN(g) + 3100 H2(g) + 1000 N2(g) + 0.25 CH3(g)", "route": "One closed route along that cycle's net flows, for one unit of Hf3N4. Others run beside it, so its net reaction needn't be the balance. On balance this route takes up no H2.", "net": {"reaction": "3 Hf(N(CH3)2)3Cp(g) + 4 NH3(g) → Hf3N4(s) + 3 CpH(g) + 9/2 C2H4(g) + 9 HCN(g) + 18 H2(g)", "electronic energy, and free energy at 200, 300 and 400 °C with each gas at 1 bar, in eV": {"rev-vdW-DF2": [21.57, -1.0, -4.7, -8.42], "r²SCAN+rVV10": [24.03, 1.46, -2.24, -5.96], "optB88-vdW": [20.77, -1.8, -5.5, -9.22], "RPBE": [19.13, -3.44, -7.15, -10.87]}, "agreement": "The functionals agree on the sign at 300 °C, where they differ by up to 4.91 eV, or 100% of its mean size."}, "doses": [{"dose": "Hf(N(CH3)2)3Cp", "sum": "3 Hf3N4(s) + 3 Hf(N(CH3)2)3Cp(g) → 12 HfN(s) + 3 cyclo[CCHCHCHCH]* + 9/2 C2H4(g) + 9 HCN(g) + 15 H2(g)", "steps": [{"step": "Hf(N(CH3)2)3Cp(g) → Hf(N(CH3)2)3(Cp)*", "times": "3", "rev-vdW-DF2": [-2.34, 0.0, 3.6, 3.6, 3.5], "r²SCAN+rVV10": [-2.99, 0.0, 3.6, 3.6, 3.5], "optB88-vdW": [-2.65, 0.0, 3.6, 3.6, 3.5], "RPBE": [0.85, 0.85, -16.0, -14.1, -12.8]}, {"step": "Hf(N(CH3)2)3(Cp)* → Hf(N(CH3)2)2(Cp)* + N(CH3)2*", "times": "3", "note": "Its top isn't a converged saddle, but is held where a learned potential's was.", "rev-vdW-DF2": [-0.96, 0.02, 12.0, 12.0, 12.0], "r²SCAN+rVV10": [-1.02, 0.0, 12.4, 12.4, 12.3], "optB88-vdW": [-0.97, 0.01, 12.1, 12.1, 12.1], "RPBE": [-1.52, 0.01, 12.1, 12.1, 12.1], "log10_prefactor": 12.2}, {"step": "Hf(N(CH3)2)2(Cp)* → Hf(N(CH3)2)(Cp)* + N(CH3)2*", "times": "3", "rev-vdW-DF2": [0.09, 0.91, 4.3, 6.0, 7.1], "r²SCAN+rVV10": [-0.01, 0.89, 4.6, 6.2, 7.3], "optB88-vdW": [0.05, 0.86, 4.9, 6.4, 7.5], "RPBE": [-0.35, 0.66, 7.0, 8.2, 9.0], "bonds_at_the_saddle": "Hf–N 3.63 Å", "log10_prefactor": 14.0}, {"step": "N(CH3)2* → CH3NCH2* + H*", "times": "9", "rev-vdW-DF2": [0.17, 0.8, 4.2, 5.6, 6.5], "r²SCAN+rVV10": [-0.11, 0.85, 3.7, 5.1, 6.1], "optB88-vdW": [0.03, 0.78, 4.5, 5.8, 6.7], "RPBE": [0.11, 0.99, 2.2, 3.9, 5.1], "bonds_at_the_saddle": "C–H 2.09 Å", "log10_prefactor": 12.6}, {"step": "CH3NCH2* → CH3NCH* + H*", "times": "9", "rev-vdW-DF2": [0.15, 0.7, 6.7, 7.8, 8.6], "r²SCAN+rVV10": [0.14, 0.77, 6.0, 7.3, 8.1], "optB88-vdW": [0.09, 0.72, 6.6, 7.7, 8.5], "RPBE": [0.15, 0.82, 5.4, 6.7, 7.7], "bonds_at_the_saddle": "C–H 1.69 Å", "log10_prefactor": 14.0}, {"step": "CH3NCH* → CH2NCH* + H*", "times": "9", "rev-vdW-DF2": [0.57, 1.24, 1.2, 3.1, 4.6], "r²SCAN+rVV10": [0.29, 1.16, 1.9, 3.8, 5.1], "optB88-vdW": [0.43, 1.17, 1.9, 3.7, 5.1], "RPBE": [0.64, 1.39, -0.5, 1.8, 3.4], "bonds_at_the_saddle": "C–H 1.83 Å", "log10_prefactor": 14.0}, {"step": "CH2NCH* → HCN* + CH2*", "times": "9", "rev-vdW-DF2": [-0.11, 0.81, 5.3, 6.7, 7.7], "r²SCAN+rVV10": [-0.41, 0.72, 6.2, 7.4, 8.3], "optB88-vdW": [-0.22, 0.75, 5.9, 7.2, 8.1], "RPBE": [-0.2, 0.82, 5.1, 6.6, 7.6], "bonds_at_the_saddle": "N–C 1.93 Å", "log10_prefactor": 13.8}, {"step": "HCN* → HCN(g)", "times": "9", "rev-vdW-DF2": [1.82, 1.82, -2.2, 1.1, 3.4], "r²SCAN+rVV10": [2.22, 2.22, -6.5, -2.4, 0.4], "optB88-vdW": [1.94, 1.94, -3.4, 0.0, 2.5], "RPBE": [1.29, 1.29, 3.5, 5.7, 7.3], "log10_prefactor": 17.1}, {"step": "2 CH2* → C2H4*", "times": "9/2", "rev-vdW-DF2": [-0.79, 0.81, 4.5, 6.1, 7.1], "r²SCAN+rVV10": [-0.55, 1.11, 1.4, 3.5, 4.9], "optB88-vdW": [-0.7, 0.87, 3.9, 5.6, 6.7], "RPBE": [-0.85, 0.92, 3.4, 5.1, 6.3], "bonds_at_the_saddle": "C–C 2.32 Å", "log10_prefactor": 13.2}, {"step": "C2H4* → C2H4(g)", "times": "9/2", "rev-vdW-DF2": [0.98, 0.98, 5.9, 7.7, 8.9], "r²SCAN+rVV10": [1.46, 1.46, 0.8, 3.5, 5.3], "optB88-vdW": [1.14, 1.14, 4.2, 6.3, 7.7], "RPBE": [0.53, 0.53, 10.7, 11.7, 12.3], "log10_prefactor": 16.3}, {"step": "2 H* → H2*", "times": "15", "rev-vdW-DF2": [0.57, 1.15, 0.9, 3.0, 4.5], "r²SCAN+rVV10": [0.92, 1.37, -1.5, 1.1, 2.9], "optB88-vdW": [0.73, 1.28, -0.5, 1.8, 3.5], "RPBE": [0.76, 1.35, -1.2, 1.3, 3.0], "bonds_at_the_saddle": "H–H 1.17 Å", "log10_prefactor": 13.1}, {"step": "H2* → H2(g)", "times": "15", "rev-vdW-DF2": [0.15, 0.15, 12.4, 12.5, 12.6], "r²SCAN+rVV10": [0.22, 0.22, 11.7, 11.9, 12.1], "optB88-vdW": [0.16, 0.16, 12.3, 12.5, 12.5], "RPBE": [-0.05, 0.0, 13.0, 13.1, 13.1], "log10_prefactor": 13.9}, {"step": "Hf3N4(s) → 3 HfN(s) + N*", "times": "3", "reaction_energy_eV": {"rev-vdW-DF2": 1.29, "r²SCAN+rVV10": 1.35, "optB88-vdW": 1.24, "RPBE": 0.97}}, {"step": "Hf(N(CH3)2)(Cp)* + N* → Hf(N(CH3)2)CpN*", "times": "3", "rev-vdW-DF2": [-2.3, 0.34, 9.0, 9.6, 10.0], "r²SCAN+rVV10": [-2.23, 0.42, 8.2, 9.0, 9.5], "optB88-vdW": [-2.22, 0.39, 8.5, 9.2, 9.7], "RPBE": [-2.24, 0.43, 8.1, 8.9, 9.4], "bonds_at_the_saddle": "Hf–N 2.91 Å", "log10_prefactor": 12.6}, {"step": "Hf(N(CH3)2)CpN* → HfCpN* + N(CH3)2*", "times": "3", "rev-vdW-DF2": [0.96, 1.43, -1.7, 0.9, 2.7], "r²SCAN+rVV10": [0.91, 1.34, -0.8, 1.6, 3.4], "optB88-vdW": [0.89, 1.37, -1.1, 1.4, 3.1], "RPBE": [0.56, 1.34, -0.9, 1.6, 3.3], "bonds_at_the_saddle": "Hf–N 3.47 Å", "log10_prefactor": 13.4}, {"step": "HfCpN* → HfN* + (Cp)*", "times": "3", "note": "Its top is the highest of several saddles.", "rev-vdW-DF2": [0.52, 0.86, 3.8, 5.3, 6.4], "r²SCAN+rVV10": [0.59, 0.92, 3.3, 4.9, 6.0], "optB88-vdW": [0.46, 0.82, 4.3, 5.8, 6.8], "RPBE": [0.77, 1.25, -0.3, 1.9, 3.5], "bonds_at_the_saddle": "Hf–C 2.98 Å", "log10_prefactor": 12.9}, {"step": "(Cp)* → cyclo[CCHCHCHCH]* + H*", "times": "3", "rev-vdW-DF2": [0.37, 1.6, -3.6, -0.8, 1.1], "r²SCAN+rVV10": [0.07, 1.48, -2.3, 0.2, 2.0], "optB88-vdW": [0.23, 1.56, -3.1, -0.5, 1.4], "RPBE": [0.3, 1.57, -3.2, -0.5, 1.3], "bonds_at_the_saddle": "C–H 1.68 Å", "log10_prefactor": 13.2}, {"step": "HfN* → HfN(s), as at a kink, with no saddle by assumption", "times": "3", "reaction_energy_eV": {"rev-vdW-DF2": -3.27, "r²SCAN+rVV10": -3.31, "optB88-vdW": -3.12, "RPBE": -2.89}}]}, {"dose": "H2", "sum": "3 cyclo[CCHCHCHCH]* + 3 H2(g) → 3 CpH(g)", "steps": [{"step": "H2(g) → H2*", "times": "3", "rev-vdW-DF2": [-0.15, 0.0, 5.8, 5.7, 5.7], "r²SCAN+rVV10": [-0.22, 0.0, 5.8, 5.7, 5.7], "optB88-vdW": [-0.16, 0.0, 5.8, 5.7, 5.7], "RPBE": [0.05, 0.05, 4.2, 4.5, 4.7]}, {"step": "H2* → 2 H*", "times": "3", "rev-vdW-DF2": [-0.57, 0.58, 6.6, 7.4, 8.0], "r²SCAN+rVV10": [-0.92, 0.45, 7.9, 8.6, 9.0], "optB88-vdW": [-0.73, 0.55, 6.9, 7.7, 8.2], "RPBE": [-0.76, 0.58, 6.5, 7.4, 8.0], "bonds_at_the_saddle": "H–H 1.17 Å", "log10_prefactor": 12.5}, {"step": "cyclo[CCHCHCHCH]* + H* → (Cp)*", "times": "3", "rev-vdW-DF2": [-0.37, 1.23, -0.8, 1.6, 3.2], "r²SCAN+rVV10": [-0.07, 1.41, -2.7, 0.0, 1.9], "optB88-vdW": [-0.23, 1.33, -1.8, 0.7, 2.5], "RPBE": [-0.3, 1.27, -1.2, 1.2, 2.9], "bonds_at_the_saddle": "C–H 1.68 Å", "log10_prefactor": 12.4}, {"step": "(Cp)* + H* → CpH*", "times": "3", "rev-vdW-DF2": [0.61, 1.42, -2.8, -0.2, 1.7], "r²SCAN+rVV10": [0.62, 1.52, -3.9, -1.1, 0.9], "optB88-vdW": [0.63, 1.44, -3.0, -0.4, 1.5], "RPBE": [0.65, 1.5, -3.7, -0.9, 1.0], "bonds_at_the_saddle": "C–H 1.68 Å", "log10_prefactor": 12.3}, {"step": "CpH* → CpH(g)", "times": "3", "rev-vdW-DF2": [1.72, 1.72, -0.3, 2.8, 5.0], "r²SCAN+rVV10": [2.26, 2.26, -6.1, -1.9, 1.0], "optB88-vdW": [1.93, 1.93, -2.5, 1.0, 3.5], "RPBE": [0.63, 0.63, 11.4, 12.5, 13.1], "log10_prefactor": 18.0}]}, {"dose": "NH3", "sum": "12 HfN(s) + 4 NH3(g) → 4 Hf3N4(s) + 6 H2(g)", "steps": [{"step": "NH3(g) → NH3*", "times": "4", "rev-vdW-DF2": [-1.07, 0.0, 5.3, 5.2, 5.2], "r²SCAN+rVV10": [-1.17, 0.0, 5.3, 5.2, 5.2], "optB88-vdW": [-1.11, 0.0, 5.3, 5.2, 5.2], "RPBE": [-0.59, 0.0, 5.3, 5.2, 5.2]}, {"step": "NH3* → NH2* + H*", "times": "4", "rev-vdW-DF2": [-0.43, 1.02, 2.7, 4.3, 5.4], "r²SCAN+rVV10": [-0.74, 0.99, 3.0, 4.5, 5.6], "optB88-vdW": [-0.59, 1.06, 2.3, 4.0, 5.2], "RPBE": [-0.46, 1.06, 2.2, 3.9, 5.1], "bonds_at_the_saddle": "N–H 1.46 Å", "log10_prefactor": 13.3}, {"step": "NH2* → NH* + H*", "times": "8", "rev-vdW-DF2": [0.66, 1.87, -4.5, -1.3, 0.9], "r²SCAN+rVV10": [0.42, 1.88, -4.6, -1.5, 0.8], "optB88-vdW": [0.47, 1.81, -3.8, -0.8, 1.4], "RPBE": [0.33, 1.72, -2.9, 0.0, 2.0], "bonds_at_the_saddle": "N–H 1.61 Å", "log10_prefactor": 15.1}, {"step": "2 NH* → NH2* + N*", "times": "4", "rev-vdW-DF2": [0.31, 0.72, 5.0, 6.1, 6.9], "r²SCAN+rVV10": [0.36, 0.76, 4.6, 5.8, 6.7], "optB88-vdW": [0.39, 0.82, 3.9, 5.3, 6.2], "RPBE": [0.72, 1.11, 0.9, 2.7, 4.0], "bonds_at_the_saddle": "N–H 1.33 Å, N–H 1.31 Å", "log10_prefactor": 12.5}, {"step": "3 HfN(s) + N* → Hf3N4(s)", "times": "4", "reaction_energy_eV": {"rev-vdW-DF2": -1.29, "r²SCAN+rVV10": -1.35, "optB88-vdW": -1.24, "RPBE": -0.97}}, {"step": "2 H* → H2*", "times": "6", "values": "as above"}, {"step": "H2* → H2(g)", "times": "6", "values": "as above"}]}]}, "competing_reactions": {"fastest_steps_of_each_reactant_and_ligand": {"Hf(N(CH3)2)3(Cp)*": [{"step": "Hf(N(CH3)2)3(Cp)* → Hf(N(CH3)2)2(Cp)* + N(CH3)2*", "values": "as above"}, {"step": "Hf(N(CH3)2)3(Cp)* → Hf(cyclo[CCHCHCHCH])(N(CH3)2)3* + H*", "rev-vdW-DF2": [-1.26, 0.8, 6.7, 7.8, 8.6], "r²SCAN+rVV10": [-1.48, 0.7, 7.7, 8.7, 9.3], "optB88-vdW": [-1.4, 0.82, 6.5, 7.7, 8.5], "RPBE": [-1.69, 0.61, 8.8, 9.5, 10.1], "bonds_at_the_saddle": "C–H 1.55 Å", "log10_prefactor": 14.9}, {"step": "Hf(N(CH3)2)3(Cp)* → Hf(CH3NCH2)(N(CH3)2)2(Cp)* + H*", "rev-vdW-DF2": [-0.85, 1.14, 2.6, 4.4, 5.7], "r²SCAN+rVV10": [-1.12, 1.15, 2.5, 4.3, 5.6], "optB88-vdW": [-0.94, 1.12, 2.8, 4.6, 5.8], "RPBE": [-1.12, 1.21, 1.8, 3.8, 5.2], "bonds_at_the_saddle": "C–H 1.75 Å", "log10_prefactor": 14.4}, {"step": "Hf(N(CH3)2)3(Cp)* → Hf(N(CH3)2)3Cp(g)", "rev-vdW-DF2": [2.34, 2.34, -1.4, 2.7, 5.6], "r²SCAN+rVV10": [2.99, 2.99, -8.4, -3.0, 0.8], "optB88-vdW": [2.65, 2.65, -4.7, 0.0, 3.3], "RPBE": [-0.85, 0.0, 13.0, 13.1, 13.1], "log10_prefactor": 23.3}], "H2*": [{"step": "H2* → H2(g)", "values": "as above"}, {"step": "H2* → 2 H*", "values": "as above"}], "NH3*": [{"step": "NH3* + NH* → 2 NH2*", "rev-vdW-DF2": [-1.08, 0.0, 13.0, 13.1, 13.1], "r²SCAN+rVV10": [-1.15, 0.0, 13.0, 13.1, 13.1], "optB88-vdW": [-1.06, 0.0, 13.0, 13.1, 13.1], "RPBE": [-0.8, 0.0, 13.0, 13.1, 13.1], "bonds_at_the_saddle": "N–H 1.41 Å, N–H 1.25 Å", "log10_prefactor": 13.1}, {"step": "NH3* + N* → NH2* + NH*", "rev-vdW-DF2": [-1.4, 0.0, 13.0, 13.1, 13.1], "r²SCAN+rVV10": [-1.51, 0.0, 13.0, 13.1, 13.1], "optB88-vdW": [-1.45, 0.0, 13.0, 13.1, 13.1], "RPBE": [-1.52, 0.0, 13.0, 13.1, 13.1], "bonds_at_the_saddle": "N–H 1.44 Å, N–H 1.26 Å", "log10_prefactor": 13.1}, {"step": "N(CH3)2* + NH3* → HN(CH3)2* + NH2*", "rev-vdW-DF2": [0.01, 0.01, 10.0, 10.2, 10.3], "r²SCAN+rVV10": [-0.01, 0.0, 10.3, 10.4, 10.5], "optB88-vdW": [0.01, 0.01, 10.1, 10.2, 10.4], "RPBE": [0.22, 0.22, 7.8, 8.4, 8.8], "bonds_at_the_saddle": "N–H 1.31 Å, N–H 1.33 Å", "log10_prefactor": 10.3}, {"step": "NH3* → NH3(g)", "rev-vdW-DF2": [1.07, 1.07, 4.5, 6.3, 7.5], "r²SCAN+rVV10": [1.17, 1.17, 3.4, 5.4, 6.7], "optB88-vdW": [1.11, 1.11, 4.1, 5.9, 7.2], "RPBE": [0.59, 0.59, 9.6, 10.5, 11.1], "log10_prefactor": 15.7}, {"step": "NH3* → NH2* + H*", "values": "as above"}], "N(CH3)2*": [{"step": "N(CH3)2* + NH3* → HN(CH3)2* + NH2*", "values": "as above"}, {"step": "N(CH3)2* → CH3NCH2* + H*", "values": "as above"}], "(Cp)*": [{"step": "(Cp)* → cyclo[CCHCHCHCH]* + H*", "values": "as above"}]}, "the_precursor_alone": {"about": "One dose and purge of the precursor on the clean face at 400 °C, in rev-vdW-DF2's simulation.", "gases_given_off_less_taken_up_per_nm2": {"H2(g)": 13, "HCN(g)": 6.1, "C2H4(g)": 3.3, "Hf(N(CH3)2)3Cp(g)": -2.9, "CH3NCH2(g)": 1.5, "CH3(g)": 0.31, "CH4(g)": 0.073}, "left_on_each_nm2": {"Hf(cyclo[CCHCHCHCH])*": 2.3, "CN*": 1.0, "cyclo[CCHCHCHCH]*": 0.55, "Hf*": 0.54}, "one_of_its_routes": "Hf(N(CH3)2)3Cp(g) → Hf(cyclo[CCHCHCHCH])* + 3 CH3NCH2(g) + 2 H2(g)", "steps": [{"step": "Hf(N(CH3)2)3Cp(g) → Hf(N(CH3)2)3(Cp)*", "values": "as above"}, {"step": "Hf(N(CH3)2)3(Cp)* → Hf(N(CH3)2)2(Cp)* + N(CH3)2*", "values": "as above"}, {"step": "Hf(N(CH3)2)2(Cp)* → Hf(N(CH3)2)(Cp)* + N(CH3)2*", "values": "as above"}, {"step": "Hf(N(CH3)2)(Cp)* → Hf(Cp)* + N(CH3)2*", "rev-vdW-DF2": [1.18, 1.66, -4.2, -1.1, 1.0], "r²SCAN+rVV10": [1.08, 1.72, -4.9, -1.7, 0.5], "optB88-vdW": [1.13, 1.63, -3.9, -0.9, 1.2], "RPBE": [0.46, 1.56, -3.1, -0.3, 1.7], "bonds_at_the_saddle": "Hf–N 3.41 Å", "log10_prefactor": 13.4}, {"step": "Hf(Cp)* → Hf(cyclo[CCHCHCHCH])* + H*", "rev-vdW-DF2": [-0.05, 1.2, 1.4, 3.3, 4.7], "r²SCAN+rVV10": [-0.31, 1.16, 1.8, 3.6, 4.9], "optB88-vdW": [-0.17, 1.21, 1.3, 3.2, 4.6], "RPBE": [0.17, 1.58, -2.7, -0.1, 1.8], "bonds_at_the_saddle": "C–H 1.62 Å", "log10_prefactor": 13.8}, {"step": "N(CH3)2* → CH3NCH2* + H*", "times": "3", "values": "as above"}, {"step": "CH3NCH2* → CH3NCH2(g)", "times": "3", "rev-vdW-DF2": [1.97, 1.97, -3.6, 0.0, 2.5], "r²SCAN+rVV10": [2.43, 2.43, -8.5, -4.1, -1.0], "optB88-vdW": [2.15, 2.15, -5.5, -1.6, 1.1], "RPBE": [1.34, 1.34, 3.1, 5.5, 7.2], "log10_prefactor": 17.3}, {"step": "2 H* → H2*", "times": "2", "values": "as above"}, {"step": "H2* → H2(g)", "times": "2", "values": "as above"}]}, "by_thermodynamics": {"about": "Each reactant's most favourable overall reaction by itself or with the film, whatever its rate, among the calculated solids and this network's gases, by rev-vdW-DF2's free energy at 300 °C.", "Hf(N(CH3)2)3Cp": {"reaction": "5 HfN(s) + Hf(N(CH3)2)3Cp(g) → 2 Hf3N4(s) + 21/4 C(s) + 23/4 CH4(g)", "electronic energy, and free energy at 200, 300 and 400 °C with each gas at 1 bar, in eV": {"rev-vdW-DF2": [-6.93, -9.89, -10.41, -10.92], "r²SCAN+rVV10": [-7.93, -10.89, -11.41, -11.92], "optB88-vdW": [-7.21, -10.17, -10.69, -11.2], "RPBE": [-5.91, -8.87, -9.39, -9.9]}, "agreement": "The functionals agree on the sign at 300 °C, where they differ by up to 2.02 eV, or 19% of its mean size."}, "H2": "none", "NH3": {"reaction": "3 HfN(s) + NH3(g) → Hf3N4(s) + 3/2 H2(g)", "electronic energy, and free energy at 200, 300 and 400 °C with each gas at 1 bar, in eV": {"rev-vdW-DF2": [-0.07, -0.45, -0.47, -0.5], "r²SCAN+rVV10": [-0.35, -0.73, -0.75, -0.77], "optB88-vdW": [-0.27, -0.65, -0.67, -0.69], "RPBE": [0.44, 0.06, 0.04, 0.02]}, "agreement": "The functionals disagree on the sign at 300 °C, where they differ by up to 0.79 eV, or 164% of its mean size."}}, "decomposition_in_the_gas": {"method": "Single points in Gaussian bases in our DFT code, on PBE0-D3(BJ) structures, for the single steps that a search with the learned potential OrbMol-v2 found likeliest. Saddles have transition-state theory's rates, and bonds that break without one a ceiling, from rejoining at every collision. The rates are for 10 Pa of the vapour in 100 Pa of N2, and are forward ones alone, so less is lost where the products rejoin. Surfaces, chains and routes of several steps aren't counted, and can be far faster. Against 5 measured rates of silanes' and aluminium alkyls' eliminations at high pressure, the rates were off by a mean factor of 18.1 in ωB97M-V, 19.8 in PBE0-D3(BJ) and 86.0 in r²SCAN-D4. As free-energy barriers, in ωB97M-V, 8 differences between them of over 0.2 eV (0.68 on average) were 29% off, and 100% had the right sign. So ωB97M-V missed our pass mark (tenfold, with differences under 50% off and 85% right in sign). No transition metal's rate was checked, nor the slowing at low pressure. These rates aren't in the simulation.", "Hf(N(CH3)2)3Cp": {"fastest_at_400_°C": "Hf(N(CH3)2)3Cp → Hf(CH3NCH2)(N(CH3)2)Cp + HN(CH3)2", "log10 of the calculated channels' forward rate per second at 200, 300 and 400 °C": {"ωB97M-V": [-5.3, -1.1, 1.3], "PBE0-D3(BJ)": [-4.9, -0.8, 2.1], "r²SCAN-D4": [-5.4, -1.2, 1.8], "ωB97M(2)": [-5.5, -1.2, 1.6]}}, "H2": {"fastest_at_400_°C": "H2 → 2 H", "log10 of a ceiling on the calculated channels' forward rate per second at 200, 300 and 400 °C": {"ωB97M-V": [-39.8, -31.6, -25.8], "PBE0-D3(BJ)": [-38.0, -30.1, -24.5], "r²SCAN-D4": [-39.4, -31.3, -25.6], "ωB97M(2)": [-39.8, -31.6, -25.8], "CCSD(T)": [-40.2, -31.9, -26.1]}}, "NH3": {"fastest_at_400_°C": "NH3 → NH2 + H", "log10 of a ceiling on the calculated channels' forward rate per second at 200, 300 and 400 °C": {"ωB97M-V": [-38.2, -29.6, -23.6], "PBE0-D3(BJ)": [-36.8, -28.6, -22.7], "r²SCAN-D4": [-36.3, -28.1, -22.3], "ωB97M(2)": [-38.4, -29.8, -23.8], "CCSD(T)": [-37.9, -29.4, -23.5]}}}}, "simulated_growth": {"about": "Simulated every 25 °C. Growth is the metal's atoms a nm² in the last cycle, and counts from 0.15. It's unlimited, as in chemical vapour deposition, if it's over 30 or if a dose of the precursor by itself still deposits over a quarter as much after 200 to 1,900 s of it, on the shared steps, which lack any traps or routes that this cycle's add. That deposit may then still be changing, by tenfold or more. What one reactant deposits otherwise is named at about that share, and etching is a net loss of the metal. Such rates assume an endless supply of gas. Self-limited growth needn't be saturated, since the cycle may clear the residues that stop a reactant by itself. A window is where growth is self-limited, the metal's share of the deposit is within 9 at.% of the film's, the precursor doesn't go on depositing with its residues, and no foreign solid is named. One is named only if it's favoured at the end of every dose (in unlimited growth, of the precursor's), among the elements and the incomplete set of compounds, nearly all binary, that were calculated. The face also has to hold over one atom a nm² of each of its foreign elements, even if only in whole ligands, so a solid may be favoured within a window too. Of several, the one that gains most for each of its atoms is named, though another may be more stable. Here a deposit with over 7 N for 6 Hf is off the film's composition too, since Hf3N4 would otherwise count as HfN. Wherever growth passed those tests as self-limited, up to five cycles were also run with the precursor's dose 100 times as long, and likewise with that of any co-reactant with Al or Zn. The precursor's part of a deposit is its metal, and that co-reactant's is all the rest. Unless that part was then under 4.5 atoms a nm², or under 7.5 times the usual growth, whole runs followed with the dose 10 and 100 times as long, and one that swings gives its mean. A rise from one length to the next is steep if each usual dose's length adds over 0.15 atoms a nm², and over a quarter of the usual growth. Growth doesn't count as self-limited where that part passes 45 atoms a nm² (80 for the precursor on a metal, with a co-reactant of Si or B, or with one of Al or Zn where the precursor alone deposits under 0.15) with or after a steep rise, even if it then levels off. Where the hundredfold dose gave under 45, but over 13.5 and over 22.5 times the usual growth, a dose 1,000 times as long was run too, which counts only if its own rise is steep. All those runs start from the clean face, which a longer dose can poison sooner, so a rise can be missed. The amounts are given up to 400 °C, and not for the further runs. All four functionals put every checked deposition from a halide, a carbonyl or RuO4 too far uphill, by about half of its enthalpy's mean size, so a lack of growth, or etching, may be false even where they agree.", "doubt": "On a nitride the model has only some of the states through which a real cycle may run, and the metal has to lose its halogens and organic ligands before it joins the film. That can decide the outcome, so a lack of growth may be false. In rev-vdW-DF2 a deposit of another composition grows at 450 to 650 °C, which doesn't count as the film. At 450 °C the solids gain 1.3 N for each Hf. What the precursor deposits by itself may be the film, or a solid that would soon cover the face, though it grows at this face's rates. The precursor's carbon has no sink in the model's main runs, so any that stays shuts the face, and limits the growth by assumption. A lack of deposition by the precursor alone, or a window's upper end, is therefore no sign that it's stable. In the other limit, if its carbon can also become graphite with no barrier, which may be too easy, the precursor alone first goes on depositing at 500 °C in rev-vdW-DF2. Only bare C atoms and chains become graphite, so any other fragments can jam the face, and delay that by over 100 K. Near or below the simulated amounts of NH2*, DFT's layers rebuild the face or react, so their saturation is unsure, and a real face may go on reacting.", "rev-vdW-DF2": {"outcomes": {"50 to 150 °C": "no growth of HfN", "175 to 250 °C": "no growth of HfN, with solid C favoured", "275 to 425 °C": "no growth of HfN", "450 to 500 °C": "self-limited growth, off the film's composition", "525 to 575 °C": "self-limited growth, off the film's composition; a dose converts or removes nearly all of the main solid within reach, so the amounts may depend on that assumed depth", "600 °C": "unlimited growth, off the film's composition, with solid C favoured; a dose converts or removes nearly all of the main solid within reach, so the amounts may depend on that assumed depth", "625 °C": "unlimited growth, off the film's composition, with solid HfC favoured; a dose converts or removes nearly all of the main solid within reach, so the amounts may depend on that assumed depth", "650 °C": "unlimited growth, off the film's composition, with solid HfC favoured"}, "°C": [100, 150, 200, 250, 300, 350, 400], "Hf in a cycle": [0, 0, 0.0087, 0.035, 0.043, 0.032, 0.045], "N in a cycle": [0.023, 0, 0.012, 0.046, 0.057, 0.043, 0.06], "Hf from the precursor alone, with no sink for its carbon": [0, 0, 0, 0, 0, 0, 0], "Hf from the precursor alone, if its residues can form solids, and its carbon graphite, with no barrier": [0, 0, 0, 0, 0, 0, 0], "still_changing_in_the_last_cycle": "175 °C", "C left in broken ligands by its first dose": [1.6, 2.0, 0.094, 0.67, 4.8, 12, 15], "at_400_°C_where_the_cycles_give_no_growth": {"left_on_each_nm2": {"cyclo[CCHCHCHCH]*": 2.5}, "most_limiting_step": "(Cp)* + H* → CpH*, in the dose and purge of Hf(N(CH3)2)3Cp. Its barrier on the bare face is 1.42 eV. Made ten times faster both ways, it raises the growth a few cycles later from 0.045 to 0.35, the most of 49 tried that pile up no residue. Over the last 20 of 200 more cycles the mean growth is 0.36 with that haste, and 0.045 without."}}, "r²SCAN+rVV10": {"outcomes": {"50 to 200 °C": "no growth of HfN", "225 to 350 °C": "no growth of HfN, with solid C favoured", "375 to 425 °C": "no growth of HfN", "450 to 550 °C": "self-limited growth, off the film's composition", "575 to 600 °C": "self-limited growth, off the film's composition; a dose converts or removes nearly all of the main solid within reach, so the amounts may depend on that assumed depth", "625 °C": "self-limited growth, off the film's composition; a dose converts or removes nearly all of the main solid within reach, so the amounts may depend on that assumed depth; the precursor by itself deposits more if its residues can form HfC", "650 °C": "unlimited growth, off the film's composition, with solid HfC favoured; a dose converts or removes nearly all of the main solid within reach, so the amounts may depend on that assumed depth; the precursor by itself deposits more if its residues can form HfC"}, "°C": [100, 150, 200, 250, 300, 350, 400], "Hf in a cycle": [0, 0, 0, 0.057, 0.11, 0.14, 0.12], "N in a cycle": [0, 0, 0, 0.076, 0.15, 0.18, 0.17], "Hf from the precursor alone, with no sink for its carbon": [0, 0, 0, 0, 0, 0, 0], "Hf from the precursor alone, if its residues can form solids, and its carbon graphite, with no barrier": [0, 0, 0, 0, 0, 0, 0], "C left in broken ligands by its first dose": [4.3, 4.2, 3.3, 2.7, 2.9, 9.2, 11], "at_400_°C_where_the_cycles_give_no_growth": {"left_on_each_nm2": {"cyclo[CCHCHCHCH]*": 1.8, "NH*": 1.5, "CN*": 1.3, "NH2*": 0.12}, "most_limiting_step": "CpH* → CpH(g), in the dose and purge of H2. Its barrier on the bare face is 2.26 eV. Made ten times faster both ways, it raises the growth a few cycles later from 0.12 to 0.2, the most of 42 tried that pile up no residue. Over the last 20 of 200 more cycles the mean growth is 0.25 with that haste, and 0.12 without."}}, "optB88-vdW": {"outcomes": {"50 to 175 °C": "no growth of HfN", "200 to 325 °C": "no growth of HfN, with solid C favoured", "350 to 450 °C": "no growth of HfN", "475 to 500 °C": "self-limited growth, off the film's composition", "525 to 550 °C": "self-limited growth, off the film's composition; a dose converts or removes nearly all of the main solid within reach, so the amounts may depend on that assumed depth", "575 to 600 °C": "unlimited growth, off the film's composition, with solid HfC favoured; a dose converts or removes nearly all of the main solid within reach, so the amounts may depend on that assumed depth", "625 to 650 °C": "unlimited growth, off the film's composition, with solid HfC favoured"}, "°C": [100, 150, 200, 250, 300, 350, 400], "Hf in a cycle": [0, 0, 0.02, 0.072, 0.077, 0.066, 0.043], "N in a cycle": [0.0086, 0, 0.027, 0.095, 0.1, 0.088, 0.057], "Hf from the precursor alone, with no sink for its carbon": [0, 0, 0, 0, 0, 0, 0], "Hf from the precursor alone, if its residues can form solids, and its carbon graphite, with no barrier": [0, 0, 0, 0, 0, 0, 0], "C left in broken ligands by its first dose": [3.1, 3.0, 1.0, 1.8, 6.8, 12, 12], "at_400_°C_where_the_cycles_give_no_growth": {"left_on_each_nm2": {"cyclo[CCHCHCHCH]*": 2.5, "CN*": 0.12, "NH*": 0.091}, "most_limiting_step": "(Cp)* + H* → CpH*, in the dose and purge of Hf(N(CH3)2)3Cp. Its barrier on the bare face is 1.44 eV. Made ten times faster both ways, it raises the growth a few cycles later from 0.043 to 0.2, the most of 45 tried that pile up no residue. Over the last 20 of 200 more cycles the mean growth is 0.22 with that haste, and 0.043 without."}}, "RPBE": {"outcomes": {"50 to 450 °C": "no growth of HfN", "475 to 650 °C": "no growth of HfN; a dose converts or removes nearly all of the main solid within reach, so the amounts may depend on that assumed depth"}, "°C": [100, 150, 200, 250, 300, 350, 400], "Hf in a cycle": [0, 0, 0, 0, 0, 0, 0], "N in a cycle": [0, 0.018, 0, 0, 0, 0, 0], "Hf from the precursor alone, with no sink for its carbon": [0, 0, 0, 0, 0, 0, 0], "Hf from the precursor alone, if its residues can form solids, and its carbon graphite, with no barrier": [0, 0, 0, 0, 0, 0, 0], "C left in broken ligands by its first dose": [0, 0, 0, 0, 0, 0, 0], "at_400_°C_where_the_cycles_give_no_growth": {"left_on_each_nm2": {"NH*": 0.51}}}, "rev-vdW-DF2, if every adsorbate crowds every other": {"50 to 200 °C": "no growth of HfN", "225 to 275 °C": "no growth of HfN, with solid C favoured", "300 to 400 °C": "self-limited growth, off the film's composition, with solid C favoured", "425 °C": "self-limited growth, off the film's composition, with solid C favoured; a dose converts or removes nearly all of the main solid within reach, so the amounts may depend on that assumed depth", "450 to 500 °C": "self-limited growth, off the film's composition; a dose converts or removes nearly all of the main solid within reach, so the amounts may depend on that assumed depth", "525 to 600 °C": "unlimited growth, off the film's composition, with solid C favoured; a dose converts or removes nearly all of the main solid within reach, so the amounts may depend on that assumed depth", "625 to 650 °C": "unlimited growth, off the film's composition, with solid HfC favoured"}}, "one_simulated_cycle": {"about": "Cycle 6 of rev-vdW-DF2's simulation at 450 °C, on each nm². Only the largest amounts are given.", "doses": [{"dose": "Hf(N(CH3)2)3Cp", "gases_given_off_less_taken_up": {"H2(g)": 0.85, "HCN(g)": 0.51, "C2H4(g)": 0.2, "Hf(N(CH3)2)3Cp(g)": -0.18, "C2H2(g)": 0.047, "CH3(g)": 0.045, "CH3NCH2(g)": 0.029}, "left_after_its_purge": {"cyclo[CCHCHCHCH]*": 2.6}, "change_in_solids": {"HfN(s)": 0.67, "Hf3N4(s)": -0.17}}, {"dose": "H2", "gases_given_off_less_taken_up": {"H2(g)": -0.33, "NH3(g)": 0.12, "CpH(g)": 0.11, "C2H4(g)": 0.0098, "CH3CHCH2(g)": 0.0089, "HCN(g)": 0.0079, "C2H2(g)": 0.0056}, "left_after_its_purge": {"cyclo[CCHCHCHCH]*": 2.5}, "change_in_solids": {"HfN(s)": 0.41, "Hf3N4(s)": -0.13}}, {"dose": "NH3", "gases_given_off_less_taken_up": {"H2(g)": 550, "NH3(g)": -370, "N2(g)": 180, "CpH(g)": 0.022, "C2H4(g)": 0.014}, "left_after_its_purge": {"cyclo[CCHCHCHCH]*": 2.4}, "change_in_solids": {"HfN(s)": -1.1, "Hf3N4(s)": 0.36}}]}, "simulated_window_up_to_400_°C": {"rev-vdW-DF2": "none", "r²SCAN+rVV10": "none", "optB88-vdW": "none", "RPBE": "none", "agreement": "No functional has one.", "rev-vdW-DF2, if every adsorbate crowds every other": "none"}}